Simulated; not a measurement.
{"material": "P-3m1 PtSe₂(0001) on P-6m2 TaN(11-20)", "family": "joints between two conductors", "design": {"substrate": "TaN P-6m2", "film": "PtSe2", "fit": 1}, "method": "One abrupt interface between two stoichiometric slabs in vacuum, at 0 K, with the film strained to the substrate. Indices are on the axes of each space group's standard setting. Each crystal was relaxed beforehand in r²SCAN+rVV10 in VASP. The learned potential PET-MAD ranked its faces and endings, and with D3 chose the arrangement, and but for magnetic metals and some other magnets set the film's thinning and inner displacements and each slab's far face, which DFT holds as they are. r²SCAN+rVV10 in our DFT code (PAW, 480 eV, dipole correction) relaxed up to 6 Å on each side of the interface, and the same atoms of each slab alone, for up to three pairs of endings. The values are those of the pair with the highest work of separation less the cost of its two cuts, which is the potential's less what the bare slabs gain in DFT.", "check_against_measurements": {"summary": "The works were compared with published values for 30 pairs. The 6 pairs of solid elements, whose values rest on estimated surface energies, were 0.27 J/m² off (root mean square), but the 24 of a metal on a carbide, nitride or boride, mostly measured as liquid drops and then raised by 28% (the median by which the solid metals' calculated surface energies exceed their liquids' measured surface tensions), were 1.3 J/m² too high on average, and their differences hardly beat predicting none (1.15 against 1.26 J/m²). The work functions of 41 faces, nearly all of elements, were 0.31 eV off, and 0.11 eV too low on average. Works between other compounds, and the distance, are unchecked. About a fifth of the library was added after this comparison: most of its magnets, ordered alloys and semimetals, every crystal of over 24 atoms, and those with Pr, Nd or a noble gas.", "properties": {"work of separation": {"bar": "missed, with an error in a change of 1.18 J/m², against a bar of 0.45 and 1.44 for predicting no change", "least_change_taken_as_resolved": "1.45 J/m²"}, "contact potential": {"bar": "missed, with an error in a change of 0.41 eV, against a bar of 0.30 and 0.82 for predicting no change", "least_change_taken_as_resolved": "0.45 eV"}}}, "warnings": ["Nothing tests how far the two crystals would react in time, or whether this interface could be grown. Other faces, endings or oxygen contents can give very different values."], "caution": "Some of these results are doubtful; see the notes after them.", "substrate": {"formula": "TaN", "space_group": "P-6m2", "lattice_lengths_A": [2.931, 2.931, 2.881], "face": "(11-20)", "cells_in_the_ending": 1, "outer_planes_before_relaxing": "TaN, TaN at 1.5 Å, TaN at 2.9 Å", "on_the_relaxed_bare_face": "each element's outermost atom lies at a depth of 0.0 Å for Ta and 0.1 Å for N", "bare_work_function_eV": 4.68}, "film": {"formula": "PtSe2", "space_group": "P-3m1", "lattice_lengths_A": [3.73, 3.73, 5.346], "face": "(0001)", "cells_in_the_ending": 1, "outer_planes_before_relaxing": "Se, Pt at 1.3 Å, Se at 2.6 Å", "on_the_relaxed_bare_face": "each element's outermost atom lies at a depth of 0.0 Å for Se and 1.3 Å for Pt", "note": "The lattice lengths are the unstrained crystal's, and the bare levels the strained film's.", "bare_work_function_eV": 4.99}, "fit": "7 cells of PtSe₂(0001) on 6 of TaN(11-20), with [1-540] along [1-103], in 87.7 Å² and 159 atoms; the film is strained by +2.9% and +1.1% in the plane and −2.9% along its normal", "values": {"work_of_separation_J_per_m2": 1.75, "shortest_distance_across_A": 2.34, "contact_potential_eV": 0.31}, "standard_errors": {"contact_potential_eV": 0.09}, "definitions": {"work_of_separation_J_per_m2": "The energy to part the interface into two relaxed slabs, with the film still strained.", "shortest_distance_across_A": "The shortest distance between an atom of the substrate and one of the film.", "contact_potential_eV": "The film's work function less the substrate's, on the bare faces that join.", "standard_errors": "Rough allowances for tied endings, a field in a slab, charge in r²SCAN's bands or a semimetal's gap on the k-mesh. They aren't statistical, and leave out the method's own error."}, "search": ["the learned potential PET-MAD, with D3's dispersion, relaxed 32 placings, and has a work of separation of 1.88 J/m² for this one", "TaN ends, before relaxing and in one cell of its face, in TaN, TaN at 1.5 Å, TaN at 2.9 Å", "PtSe₂ ends, before relaxing and in one cell of its face, in Se, Pt at 1.3 Å, Se at 2.6 Å"], "other_endings": [], "bonding": "shortest distance across 2.34 Å (Se–N, the film's atom first); contacts within 1.17 times their covalent radii and 0.7 Å of both atoms' shortest: Se–Ta 12.5 per nm² at 2.57–3.17 Å, Pt–Ta 3.4 per nm² at 2.78–3.10 Å", "structure": {"cell_A": [[8.642, 5.076, 0.0], [-8.642, 5.076, 0.0], [0.0, 0.0, 38.4]], "symbols": "Ta N Ta N Ta N Ta N Ta N Ta N Ta N Ta N Ta N Ta N Ta N Ta N Ta N Ta N Ta N Ta N Ta N Ta N Ta N Ta N Ta N Ta N Ta N Ta N Ta N Ta N Ta N Ta N Ta N Ta N Ta N Ta N Ta N Ta N Ta N Ta N Ta N Ta N Ta N Ta N Ta N Ta N Ta N Ta N Ta N Ta N Ta N Ta N Se Pt Se Se Pt Se Se Pt Se Se Pt Se Se Pt Se Se Pt Se Se Pt Se Se Pt Se Se Pt Se Se Pt Se Se Pt Se Se Pt Se Se Pt Se Se Pt Se Se Pt Se Se Pt Se Se Pt Se Se Pt Se Se Pt Se Se Pt Se Se Pt Se", "substrate_atoms": 96, "positions_from_the_learned_potential_A": [[2.89, 2.41, 6.67], [-4.32, 6.01, 6.71], [-5.76, 5.08, 7.99], [4.32, 3.38, 8.02], [2.88, 2.54, 9.51], [-4.32, 5.92, 9.53], [-5.76, 5.08, 10.96], [4.32, 3.39, 10.97], [2.88, 2.54, 12.44], [-4.33, 5.93, 12.43], [-5.76, 5.08, 13.91], [4.32, 3.38, 13.86], [2.89, 2.54, 15.41], [-4.34, 5.88, 15.43], [-5.78, 4.89, 16.85], [4.37, 3.44, 16.63], [-2.88, 7.49, 6.67], [-1.44, 6.01, 6.71], [-2.88, 5.08, 7.99], [-1.44, 8.46, 8.02], [-2.88, 7.61, 9.51], [-1.44, 5.92, 9.53], [-2.88, 5.08, 10.96], [-1.44, 8.47, 10.97], [-2.88, 7.61, 12.43], [-1.44, 5.93, 12.43], [-2.88, 5.07, 13.89], [-1.44, 8.46, 13.84], [-2.88, 7.61, 15.35], [-1.44, 5.9, 15.35], [-2.86, 4.95, 16.82], [-1.45, 8.55, 16.55], [0.0, 2.41, 6.67], [1.45, 0.94, 6.71], [0.01, 0.01, 7.99], [1.44, 3.38, 8.02], [0.0, 2.54, 9.51], [-7.2, 5.92, 9.53], [-8.64, 5.08, 10.96], [1.44, 3.39, 10.97], [0.0, 2.54, 12.44], [1.44, 0.86, 12.44], [0.0, 0.01, 13.88], [1.44, 3.38, 13.88], [0.0, 2.57, 15.42], [-7.2, 5.9, 15.42], [-0.02, 10.0, 16.76], [1.45, 3.45, 16.67], [0.0, 7.49, 6.67], [1.45, 6.01, 6.71], [0.01, 5.08, 7.99], [1.44, 8.46, 8.02], [0.0, 7.61, 9.51], [1.44, 5.92, 9.53], [0.0, 5.08, 10.96], [1.44, 8.47, 10.97], [0.0, 7.61, 12.43], [1.44, 5.93, 12.43], [0.0, 5.07, 13.89], [1.44, 8.46, 13.86], [0.01, 7.62, 15.35], [1.44, 5.9, 15.39], [0.02, 4.99, 16.84], [1.41, 8.51, 16.63], [2.89, 7.49, 6.67], [4.33, 6.01, 6.71], [2.89, 5.08, 7.99], [-4.32, 3.38, 8.02], [2.88, 7.61, 9.51], [4.32, 5.92, 9.53], [2.88, 5.08, 10.96], [-4.32, 3.39, 10.97], [2.88, 7.61, 12.44], [4.32, 5.93, 12.44], [2.88, 5.07, 13.91], [-4.33, 3.38, 13.87], [2.88, 7.61, 15.39], [4.31, 5.89, 15.42], [2.89, 4.91, 16.86], [-4.33, 3.42, 16.65], [-2.88, 2.41, 6.67], [-1.44, 0.94, 6.71], [5.77, 5.08, 7.99], [-1.44, 3.38, 8.02], [-2.88, 2.54, 9.51], [7.2, 5.92, 9.53], [5.76, 5.08, 10.96], [-1.44, 3.39, 10.97], [-2.88, 2.54, 12.44], [-1.44, 0.86, 12.43], [5.76, 5.08, 13.88], [-1.44, 3.38, 13.86], [-2.89, 2.56, 15.39], [7.2, 5.92, 15.38], [5.77, 4.93, 16.78], [-1.45, 3.47, 16.64], [1.65, 4.79, 31.73], [3.71, 5.52, 30.47], [3.31, 3.35, 29.22], [1.68, 4.84, 26.56], [3.74, 5.57, 25.3], [3.33, 3.4, 24.03], [1.75, 4.97, 21.74], [3.72, 5.56, 20.31], [3.26, 3.38, 19.25], [-2.05, 5.51, 31.73], [0.01, 6.25, 30.47], [-0.4, 4.08, 29.22], [-2.02, 5.57, 26.56], [0.04, 6.3, 25.3], [-0.37, 4.13, 24.03], [-2.05, 5.64, 21.58], [0.02, 6.09, 20.25], [-0.33, 3.91, 19.27], [-0.82, 1.89, 31.73], [1.24, 2.62, 30.47], [-7.81, 5.53, 29.22], [-0.79, 1.94, 26.56], [1.27, 2.67, 25.3], [-7.78, 5.58, 24.03], [-0.85, 2.07, 21.72], [1.3, 2.74, 20.6], [1.05, 0.7, 18.88], [-5.76, 6.24, 31.73], [-3.7, 6.97, 30.47], [-4.1, 4.8, 29.22], [-5.73, 6.29, 26.56], [-3.67, 7.02, 25.3], [-4.08, 4.85, 24.03], [-5.78, 6.36, 21.83], [-3.63, 7.12, 20.39], [-4.14, 5.08, 19.09], [4.12, 7.69, 31.73], [-2.46, 3.35, 30.47], [5.77, 6.26, 29.22], [-4.49, 2.67, 26.56], [-2.43, 3.4, 25.3], [5.8, 6.3, 24.03], [4.01, 7.78, 21.44], [-2.5, 3.42, 20.33], [5.64, 6.36, 18.85], [5.35, 4.06, 31.73], [7.42, 4.8, 30.47], [-1.63, 7.71, 29.22], [5.38, 4.12, 26.56], [7.44, 4.85, 25.3], [-1.61, 7.75, 24.03], [5.67, 4.2, 21.32], [7.42, 4.82, 19.66], [-1.47, 6.69, 18.31], [0.41, 8.41, 31.73], [-6.16, 4.07, 30.47], [2.07, 6.98, 29.22], [0.44, 8.47, 26.56], [-6.14, 4.12, 25.3], [2.1, 7.03, 24.03], [0.3, 8.46, 21.07], [-6.19, 4.13, 20.12], [2.0, 6.55, 18.68]], "relaxed_positions_A": [[2.89, 2.41, 6.67], [-4.32, 6.01, 6.71], [-5.76, 5.08, 7.99], [4.32, 3.38, 8.02], [2.88, 2.54, 9.51], [-4.32, 5.92, 9.53], [-5.76, 5.08, 10.96], [4.32, 3.39, 10.97], [2.88, 2.54, 12.44], [-4.32, 5.93, 12.43], [-5.77, 5.08, 13.91], [4.32, 3.38, 13.88], [2.88, 2.57, 15.4], [-4.34, 5.93, 15.41], [-5.78, 4.96, 16.85], [4.36, 3.47, 16.62], [-2.88, 7.49, 6.67], [-1.44, 6.01, 6.71], [-2.88, 5.08, 7.99], [-1.44, 8.46, 8.02], [-2.88, 7.61, 9.51], [-1.44, 5.92, 9.53], [-2.88, 5.08, 10.96], [-1.44, 8.47, 10.97], [-2.88, 7.62, 12.43], [-1.44, 5.92, 12.43], [-2.88, 5.08, 13.89], [-1.44, 8.46, 13.87], [-2.89, 7.62, 15.36], [-1.43, 5.92, 15.33], [-2.84, 5.0, 16.8], [-1.46, 8.58, 16.53], [0.0, 2.41, 6.67], [1.45, 0.94, 6.71], [0.01, 0.01, 7.99], [1.44, 3.38, 8.02], [0.0, 2.54, 9.51], [-7.2, 5.92, 9.53], [-8.64, 5.08, 10.96], [1.44, 3.39, 10.97], [0.0, 2.54, 12.44], [1.44, 0.86, 12.43], [-0.0, 0.02, 13.9], [1.45, 3.38, 13.9], [0.01, 2.57, 15.41], [-7.19, 5.94, 15.39], [-0.02, 10.07, 16.84], [1.46, 3.52, 16.64], [0.0, 7.49, 6.67], [1.45, 6.01, 6.71], [0.01, 5.08, 7.99], [1.44, 8.46, 8.02], [0.0, 7.61, 9.51], [1.44, 5.92, 9.53], [0.0, 5.08, 10.96], [1.44, 8.47, 10.97], [0.0, 7.62, 12.43], [1.44, 5.93, 12.44], [0.0, 5.08, 13.9], [1.44, 8.46, 13.89], [0.0, 7.64, 15.37], [1.45, 5.95, 15.41], [-0.01, 5.0, 16.82], [1.4, 8.6, 16.61], [2.89, 7.49, 6.67], [4.33, 6.01, 6.71], [2.89, 5.08, 7.99], [-4.32, 3.38, 8.02], [2.88, 7.61, 9.51], [4.32, 5.92, 9.53], [2.88, 5.08, 10.96], [-4.32, 3.39, 10.97], [2.88, 7.62, 12.44], [4.32, 5.93, 12.44], [2.88, 5.09, 13.92], [-4.33, 3.38, 13.9], [2.88, 7.64, 15.4], [4.31, 5.94, 15.42], [2.91, 4.95, 16.88], [-4.33, 3.48, 16.65], [-2.88, 2.41, 6.67], [-1.44, 0.94, 6.71], [5.77, 5.08, 7.99], [-1.44, 3.38, 8.02], [-2.88, 2.54, 9.51], [7.2, 5.92, 9.53], [5.76, 5.08, 10.96], [-1.44, 3.39, 10.97], [-2.88, 2.54, 12.44], [-1.44, 0.86, 12.43], [5.76, 5.09, 13.9], [-1.44, 3.38, 13.89], [-2.88, 2.56, 15.41], [7.2, 5.95, 15.41], [5.77, 4.96, 16.81], [-1.46, 3.5, 16.64], [1.65, 5.08, 31.77], [3.71, 5.81, 30.51], [3.31, 3.64, 29.26], [1.68, 5.13, 26.6], [3.74, 5.86, 25.34], [3.33, 3.69, 24.08], [1.67, 5.31, 21.87], [3.64, 5.85, 20.42], [3.22, 3.69, 19.4], [-2.05, 5.8, 31.77], [0.01, 6.54, 30.51], [-0.4, 4.37, 29.26], [-2.02, 5.86, 26.6], [0.04, 6.59, 25.34], [-0.37, 4.41, 24.08], [-2.05, 6.0, 21.65], [-0.04, 6.39, 20.23], [-0.37, 4.15, 19.37], [-0.82, 2.18, 31.77], [1.24, 2.91, 30.51], [-7.81, 5.82, 29.26], [-0.79, 2.23, 26.6], [1.27, 2.96, 25.34], [-7.78, 5.87, 24.08], [-0.95, 2.25, 21.69], [1.23, 3.04, 20.79], [1.43, 1.2, 18.53], [-5.76, 6.53, 31.77], [-3.69, 7.26, 30.51], [-4.1, 5.09, 29.26], [-5.73, 6.58, 26.6], [-3.67, 7.31, 25.34], [-4.08, 5.14, 24.08], [-5.86, 6.62, 21.92], [-3.73, 7.41, 20.53], [-4.05, 5.36, 19.13], [4.12, 7.98, 31.77], [-2.46, 3.64, 30.51], [5.78, 6.54, 29.26], [-4.49, 2.96, 26.6], [-2.43, 3.69, 25.34], [5.8, 6.59, 24.08], [3.88, 8.14, 21.4], [-2.56, 3.7, 20.38], [5.38, 6.6, 18.77], [5.35, 4.35, 31.77], [7.42, 5.09, 30.51], [-1.63, 7.99, 29.26], [5.38, 4.41, 26.6], [7.44, 5.14, 25.34], [-1.61, 8.04, 24.08], [5.52, 4.5, 21.52], [7.11, 5.02, 19.25], [-1.37, 6.88, 18.12], [0.42, 8.7, 31.77], [-6.16, 4.36, 30.51], [2.07, 7.27, 29.26], [0.45, 8.76, 26.6], [-6.14, 4.41, 25.34], [2.1, 7.32, 24.08], [0.18, 8.88, 20.61], [-6.2, 4.47, 19.87], [1.96, 6.67, 18.66]], "largest_force_eV_per_A": 0.048}, "notes_on_the_results": {"warnings": ["PtSe₂ has few states at its Fermi level, which its faces, strain or doping can therefore move, and it's calculated without spin–orbit coupling. On this k-mesh its slab shows a gap of 0.19 eV, within which that level is unsure, and the standard errors allow half of it.", "The joined cell has rearranged, moving an atom of Se in PtSe₂ by 1.4 Å, and another search could end elsewhere.", "The crystals have begun to react or mix, and the values include that. These atoms have lost at least half of their shortest bonds to their own crystal, and are bonded to the other: 1 Pt of PtSe₂ (from Se to Ta) and 1 Se of PtSe₂ (from Pt to Ta).", "The calculated cell of PtSe₂ differs in shape from its measured one by over 5%, so the fit and the strains may not be the real crystal's."]}, "run_times": ["structure search with the learned potential PET-MAD and D3 (159 atoms): 226 s on 16 vCPUs (Intel Xeon).", "r²SCAN+rVV10 relaxation of a slab in our DFT code, 3 runs (63 to 159 atoms): 66 to 1,433 s each on 16 vCPUs (AMD EPYC, Intel Xeon).", "r²SCAN+rVV10 single point of a slab in our DFT code (159 atoms): 916 s on 60 vCPUs (Intel Xeon).", "r²SCAN+rVV10 single point of a slab in our DFT code, 2 runs (63 to 96 atoms): 228 to 381 s each on 16 vCPUs (Intel Xeon)."]}